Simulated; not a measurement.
{"formula": "MnSe3O9", "space_group": "Cc", "property": "electronic permittivity and Born charges", "method": {"name": "HSE06 perturbation theory, with the ions held, on the structure from r²SCAN+U (U = 1.7 eV on Mn), in its magnetic order and averaged over that order's domains", "program": "dft", "known_error": "In our tests of HSE06 on 15 magnetic insulators, beside four in which it gave no value or didn't finish, the electronic permittivity was typically 6% from the measured one, and no crystal's mean error was much over 10%, except in two compounds of Eu, whose values were 20 and 51% too high."}, "notes": ["The indices and the reflectance, at normal incidence, hold well below the gap and above the vibrations, and the polarisability is by Clausius and Mossotti's relation. A single permittivity is a mean over directions, and the single index and the reflectance follow from the mean electronic permittivity. The principal indices are listed lowest first, and the birefringence is their spread.", "Tensors have x along a and y in the plane of a and b, and a Born tensor is that of the atom at its site's listed position, with a row for each direction of the field. An element's sites are numbered in the structure's order.", "The structure's stability wasn't tested in HSE06.", "The remaining notes are on the crystal's structure and ground state.", "In our tests on oxides of divalent Mn or Ni, the gap in r²SCAN with a U was mostly too narrow, by up to 1.8 eV.", "r²SCAN+U can choose the wrong magnetic order, or give one to a crystal that really has none."], "caution": "The crystal's structure or ground state is in some doubt; see the notes after the results.", "structure": {"cell": {"a": 13.895, "b": 7.491, "c": 9.715, "beta": 125.8}, "sites": [["Mn", "4a", 0, 0.1983, 0], ["Se", "4a", 0.1374, 0.4302, 0.8209], ["Se", "4a", 0.2675, 0.0062, 0.7844], ["Se", "4a", 0.3542, 0.3526, 0.7009], ["O", "4a", 0.0486, 0.3294, 0.8536], ["O", "4a", 0.0577, 0.4294, 0.1656], ["O", "4a", 0.1357, -0.0028, 0.1055], ["O", "4a", 0.2138, 0.3748, 0.537], ["O", "4a", 0.2773, 0.1175, 0.9327], ["O", "4a", 0.3263, 0.1913, 0.3306], ["O", "4a", 0.3645, 0.1211, 0.7422], ["O", "4a", 0.383, 0.4584, 0.8662], ["O", "4a", 0.4528, 0.3901, 0.6667]], "relaxed_in": "r²SCAN+U (U = 1.7 eV on Mn)", "starting_structure": "a calculated one from the Alexandria database"}, "values": {"electronic_permittivity": 2.92, "refractive_index": 1.71, "principal_refractive_indices": [1.68, 1.714, 1.729], "birefringence": 0.05, "reflectance_below_the_gap": 0.068, "electronic_polarisability_Å3_per_formula_unit": 19.1, "electronic_permittivity_tensor": [[2.82, 0, 0], [0, 2.99, 0], [0, 0, 2.94]], "born_charges_e": [{"site": "Mn", "mean": 2.89, "tensor": [[2.97, 0.05, -0.25], [-0.11, 2.97, -0.34], [0.29, 0.29, 2.72]]}, {"site": "Se1", "mean": 2.66, "tensor": [[2.31, 0.5, 0.19], [0.4, 2.66, -0.19], [-0.18, -0.01, 3.03]]}, {"site": "Se2", "mean": 3.43, "tensor": [[3.51, -0.1, 0.05], [1.31, 3.59, 0.29], [-0.3, -0.49, 3.18]]}, {"site": "Se3", "mean": 3.64, "tensor": [[3.27, 0.91, 0], [-0.93, 3.86, -0.08], [0.51, -0.12, 3.78]]}, {"site": "O1", "mean": -1.3, "tensor": [[-1.89, -0.54, 0.33], [-0.96, -1.18, 0.4], [0.51, 0.32, -0.85]]}, {"site": "O2", "mean": -1.28, "tensor": [[-0.76, 0.16, 0.17], [-0.11, -1.31, -0.76], [-0.22, -1.2, -1.78]]}, {"site": "O3", "mean": -1.34, "tensor": [[-1.35, 0.23, -0.61], [0.43, -1.19, 0.45], [-0.46, 0.23, -1.48]]}, {"site": "O4", "mean": -1.67, "tensor": [[-1.09, 0.18, -0.55], [0.43, -1.22, 0.96], [-0.6, 0.85, -2.71]]}, {"site": "O5", "mean": -1.13, "tensor": [[-1.04, 0.4, 0.19], [0.18, -1.29, -0.11], [0.25, -0.19, -1.06]]}, {"site": "O6", "mean": -1.36, "tensor": [[-1.22, -0.39, -0.22], [-0.28, -1.7, -0.33], [-0.29, -0.49, -1.18]]}, {"site": "O7", "mean": -1.79, "tensor": [[-1.63, -1.06, 0.24], [-1.09, -2.7, 0.43], [0.28, 0.62, -1.04]]}, {"site": "O8", "mean": -1.38, "tensor": [[-1.12, -0.07, 0.05], [0.15, -1.5, -0.6], [-0.01, -0.63, -1.53]]}, {"site": "O9", "mean": -1.35, "tensor": [[-1.97, -0.1, 0.42], [0.16, -0.99, -0.09], [0.24, 0.07, -1.09]]}]}, "ground_state": {"method": "r²SCAN+U", "program": "dft", "energy_above_hull_meV_per_atom": 116, "magnetic_order": "antiferromagnetic"}, "notes_on_the_results": {"notes": ["The remaining notes are on the crystal's structure and ground state.", "In a separate calculation of its elastic constants at 0 K, a strain lowered the structure's energy, so it came out mechanically unstable. These values are for it undistorted."]}, "run_times": {"this_property": ["HSE06 single point (52 atoms, 6 k-points, spin-polarised): 4.3 min on 16 vCPUs (Intel Xeon).", "HSE06 DFPT permittivity and Born charges with their ground state (52 atoms, 6 k-points, further k-points of its own for the field's response, spin-polarised): 36 min on 32 vCPUs (Intel Xeon).", "Together these used 20 vCPU-hours."]}}